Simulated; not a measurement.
{"formula": "Y4CoSn", "space_group": "C2/c", "property": "orbital make-up of the electronic states", "method": {"name": "r²SCAN, with Löwdin's projections of the states", "program": "our DFT code", "known_error": "In our tests on 61 crystals, our DFT code and VASP agreed within 0.05 eV on a centre and 1 point on a share nine times in ten, but another choice of orbitals often changes a share by 10 to 60% of itself, and typically moves a centre by 0.1 eV, or by 0.3 for an early metal's d and 0.7 for a metal's p."}, "notes": ["Our DFT code projects the states on free atoms' orbitals, made orthogonal by Löwdin's method, and our own script averages over energy, so counts and shares are approximate.", "A shell's centre is the mean energy of the middle 80% of its filled states, over all its element's atoms, and its marks are the means around their 10% and 90% points. Its count includes its share of the bonds, so a formally empty shell has one too.", "Energies are from the Fermi level, and states are counted down to −12 eV, or −17 for Y 4d, Sn 5s and Sn 5p. A shell may have gaps between its marks, so its centre is a mean and needn't be a level. Weight in a distant band can pull a mark far out, and the centre too.", "Densities of states are of both spins, and are converged to about 5%, except beside narrow peaks and in dips. Those at the Fermi level are averaged over about 0.1 eV, so beside a steep edge they take in its tail.", "The rest of the states lies in shells that aren't named, such as most elements' outer s, or in no orbital, as between the atoms. Most metals' empty p shells aren't projected on, so their neighbours' counts and shares take in part of that weight.", "The d shell of Y is wide enough to take in part of the neighbours' states, so its weight in the filled states and at the Fermi level can be too high.", "These states are calculated without spin–orbit coupling, which would split Sn 5p.", "The remaining notes are on the crystal's structure and ground state.", "r²SCAN puts the magnetic metals Cr, Fe and Co too low in energy beside many of their compounds, so one that has been made can seem unstable, most of all where that element is among its competing phases.", "r²SCAN can give a metal moments that are too large, or that the real one lacks, and can choose the wrong order."], "values": {"filled_shells": {"Y 4d": {"electrons_per_atom": 2.1, "centre_eV": -1.51, "lower_mark_eV": -3.6, "upper_mark_eV": -0.3}, "Co 3d": {"electrons_per_atom": 7.8, "centre_eV": -1.89, "lower_mark_eV": -2.6, "upper_mark_eV": -1.0}, "Sn 5s": {"electrons_per_atom": 1.4, "centre_eV": -7.49, "lower_mark_eV": -7.9, "upper_mark_eV": -5.7}, "Sn 5p": {"electrons_per_atom": 3.2, "centre_eV": -2.13, "lower_mark_eV": -3.4, "upper_mark_eV": -0.7}}, "states_at_the_fermi_level_per_eV_per_atom": 0.62, "mean_states_per_eV_per_atom_in_ranges_from_the_fermi_level": {"−1.5 to 0 eV": 0.99, "−0.3 to 0 eV": 0.76, "0 to 0.3 eV": 0.53, "0 to 1.5 eV": 1.06}, "shares_at_the_fermi_level_percent": {"Y 4d": 66, "Co 3d": 9, "Sn 5p": 8, "Sn 5s": 1, "the rest": 17}, "states_at_the_fermi_level_per_eV_per_atom_of_its_element": {"Y 4d": 0.62, "Co 3d": 0.32, "Sn 5s": 0.019, "Sn 5p": 0.3}}, "structure": {"cell": {"a": 8.637, "b": 13.054, "c": 6.159, "beta": 109.4}, "sites": [["Y", "8f", 0.1068, 0.1674, 0.0505], ["Y", "8f", 0.2172, 0.4257, 0.3849], ["Co", "4e", 0, 1.0003, 0.25], ["Sn", "4e", 0, 0.6265, 0.25]], "relaxed_in": "r²SCAN", "starting_structure": "a calculated one from the Alexandria database"}, "ground_state": {"method": "r²SCAN", "program": "our DFT code", "energy_above_hull_meV_per_atom": 82, "magnetic_order": "antiferromagnetic"}, "notes_on_the_results": {"notes": ["Within 1.5 eV of the Fermi level the density of states, per eV and atom and averaged over about 0.1 eV, is highest (1.48) at +0.85 eV. Within 1.5 eV of the Fermi level it is lowest (0.51) at +0.10 eV."]}, "run_times": {"this_property": ["Our DFT code, r²SCAN single point with density of states (24 atoms, 90 k-points, 480-point k-mesh for the density of states, spin-polarised): 4.7 min on 16 vCPUs (Intel Xeon)."]}}